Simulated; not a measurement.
{"formula": "YSnSi", "space_group": "Cmcm", "property": "Mössbauer parameters", "of": {"nucleus": "119Sn"}, "method": {"name": "r²SCAN", "program": "dft", "known_error": "In our tests its isomer shifts missed 27 measured ones by 0.12 mm/s on average, and its splittings were typically a quarter off, and too large for tin(II)."}, "notes": ["The parameters are for atoms at rest. Velocities are for the γ ray of 23.87 keV. The splitting has the sign of eQVzz, for the excited level's tabulated quadrupole moment Q of −132 mb (Stone, IAEA, INDC(NDS)-0833, 2021).", "The isomer shift is against CaSnO₃ or SnO₂, from the density at the nucleus by a straight line that is fitted to the measured shifts of 27 sites. How well it ranks similar crystals hasn't been tested.", "Spin–orbit coupling is left out, which can move the gradients at and beside Sn. In our tests it moved some heavy elements' by next to nothing, and Bi's in Bi₂Se₃ by over half."], "structure": {"cell": {"a": 4.233, "b": 16.718, "c": 3.949}, "sites": [["Y", "4c", 0, 0.095, 0.25], ["Sn", "4c", 0, 0.7415, 0.25], ["Si", "4c", 0, 0.4568, 0.25]], "relaxed_in": "r²SCAN", "starting_structure": "a calculated one from the Alexandria database"}, "values": {"sites": {"Sn": {"isomer_shift_mm_per_s": 2.08, "quadrupole_splitting_mm_per_s": 1.49, "Vzz_1e21_V_per_m2": -17.8, "asymmetry": 0.27, "Vzz_axis": "along b"}}}, "ground_state": {"method": "r²SCAN", "program": "dft", "energy_above_hull_meV_per_atom": 41, "magnetic_order": "none"}, "notes_on_the_results": {"notes": ["By Löwdin's projections, Sn's valence shell holds 1.37 s and 2.73 p electrons, of which the p orbital along the axis of Vzz holds 1.11 electrons, and the two across it 0.81 each on average. These counts move charge from anions to cations, so they compare only between sites with like neighbours, and to about 0.03 electron. In our tests such counts followed large changes of a gradient, but not always those of about 10%. In a few test crystals an s electron was worth about +3.6 mm/s of shift, and a p electron −0.4."]}, "run_times": {"this_property": ["r²SCAN single point with electric field gradients, 2 runs (6 atoms): 7 s (1,404 k-points) and 16 s (2,750 k-points) on 16 vCPUs (AMD EPYC).", "r²SCAN single point (6 atoms, 630 k-points): 16 s on 4 vCPUs (AMD EPYC).", "Together these used 7.2 vCPU-minutes."]}}